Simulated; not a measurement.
{"formula": "MoP2O7", "space_group": "C2/c", "property": "refractive index and optical absorption", "method": {"name": "r²SCAN+U by independent particles, moved to HSE06's gap, without excitons, local fields, phonons or spin–orbit coupling", "program": "dft", "known_error": "We have no test on magnets, and in our tests on 54 other crystals with direct gaps over 1.2 eV, it missed the refractive index measured below the gap by 3% on average."}, "notes": ["In a magnet one shift for all transitions is crude, and those within an ion's own shell, which colour many such crystals, are missing.", "The onsets share the error of HSE06's gap. In our one test on a magnet of a 4d or 5d metal HSE06's gap was about 2 eV wider than the measured one, and in 44 magnetic insulators of 3d metals it missed by 0.7 eV on average.", "Coordinates of k are in the reciprocal axes of the conventional cell.", "The remaining notes are on the crystal's structure and ground state.", "The gap in r²SCAN+U may be too narrow, but a U on Mo or W can also open a gap in a crystal that is really a metal.", "r²SCAN+U can choose the wrong magnetic order, or give one to a crystal that really has none."], "caution": "Some of these results are doubtful; see the notes after them.", "values": {"refractive_index_at_long_wavelengths": 1.85, "electronic_permittivity": 3.42, "refractive_index_at_589_nm": 1.92, "refractive_index_at_589_nm_by_polarisation": {"at 15° from a": 1.89, "along b": 1.93, "at 37° from c": 1.94}, "birefringence_at_long_wavelengths": 0.11, "birefringence_at_589_nm": 0.052, "abbe_number": null, "onset_of_direct_absorption_at_1_per_μm_eV": 1.92, "onset_above_band_gap_eV": 0.14, "onset_of_direct_absorption_at_10_per_μm_eV": 3.66, "direct_absorption_at_589_nm_per_μm": 3.5, "efficiency_of_an_ideal_solar_cell_0.5_μm_thick_by_direct_absorption_percent": 17.8}, "structure": {"cell": {"a": 9.858, "b": 8.254, "c": 13.276, "beta": 111.44}, "sites": [["Mo", "8f", 0.1464, 0.2324, 0.1477], ["P", "8f", 0.1263, 0.0406, 0.9279], ["P", "8f", 0.1657, 0.4173, 0.3678], ["O", "8f", 0.0125, 0.0425, 0.1441], ["O", "8f", 0.0234, 0.3935, 0.3832], ["O", "8f", 0.0963, 0.1851, 0.9886], ["O", "8f", 0.178, 0.4189, 0.8213], ["O", "8f", 0.1994, 0.2765, 0.3042], ["O", "8f", 0.2074, 0.0943, 0.5154], ["O", "8f", 0.2241, 0.0877, 0.8674]], "relaxed_in": "r²SCAN+U (U = 2.7 eV on Mo)", "starting_structure": "a calculated one from the Materials Project"}, "ground_state": {"method": "r²SCAN+U", "program": "dft", "energy_above_hull_meV_per_atom": 14, "magnetic_order": "ferromagnetic", "kind_of_order_is_decided_in_this_method": false}, "notes_on_the_results": {"notes": ["Every transition is moved up by 0.33 eV, which makes the least direct gap 1.79 eV, as in HSE06. That is also its band gap, to within 0.02 eV.", "The transition across r²SCAN+U's least direct gap, at a point near k = (0, 0.59, 0), is weak: its Kane energy 2|p|²/m is 0.01 eV, as a mean over polarisations. No transition at that point up to 3.0 eV higher has a mean Kane energy of 1 eV.", "Some polarisation reaches 1 per μm at 1.89 eV, and at 2.08 eV all of them do, a spread of 0.19 eV. The first polarisation lies at 24° from c and the last nearly perpendicular to the bc plane, 75° apart.", "Up to 9 eV, the mean ε₂, smoothed by 0.1 eV, has 5 peaks, of which the lowest in energy and the most prominent are 0.52 at 2.1 eV, 1.5 at 3.8 eV, 1.8 at 5.9 eV and 2.0 at 8.0 eV.", "Light of 589 nm lies above the direct gap, so the index there is the real part of a complex one, which we haven't tested and which can change fast with the wavelength. The mean index doesn't rise from 656 nm to 486, where it is 1.99 and 1.82, so it has no Abbe number.", "Sunlight (AM1.5G) offers 20.1 mA/cm² above the band gap of 1.78 eV, of which a film 500 nm thick on a mirror, with no reflection at its front, absorbs 13.1. With only the radiative loss of a perfect absorber with that gap, a film's efficiency would be 17.8%.", "HSE06 can hold up moments and open a false gap in a compound of a 4d or 5d metal that is really a metal, as many ruthenates and molybdates are.", "The remaining notes are on the crystal's structure and ground state.", "The crystal lies 14 meV per atom above another structure of this formula, one from the Materials Project in space group P2_1.", "The magnetic order is undecided, since the lowest states are too close to rank with confidence.", "The gap depends on the order: in r²SCAN+U and on the same k-points, another state, with opposed spins and no net moment, has a gap that is 0.15 eV wider."]}, "run_times": {"this_property": ["HSE06 single point with band energies (40 atoms, 18 k-points, bands at 7 k-points, spin-polarised): 2.8 min on 16 vCPUs (Intel Xeon).", "HSE06 single point with band energies (40 atoms, 18 k-points, bands at 7 k-points, spin-polarised): 2.3 min on 32 vCPUs (Intel Xeon).", "PBEsol+U single point, 2 runs (40 atoms, 9 k-points, spin-polarised): 18 to 19 s each on 4 vCPUs (Intel Xeon).", "PBEsol+U search for the lowest filling of the orbitals (40 atoms, 9 k-points, spin-polarised, light settings): 5.6 min on 4 vCPUs (Intel Xeon).", "r²SCAN+U single point with independent-particle optics (40 atoms, 72 k-points, 36-point k-mesh for the optics, 268 bands, k·p interpolation between the k-points, spin-polarised): 1.7 min on 16 vCPUs (Intel Xeon).", "r²SCAN+U single point with independent-particle optics (40 atoms, 72 k-points, 1 k-point for the optics, 70 empty bands, spin-polarised): 43 s on 16 vCPUs (AMD EPYC).", "Together these used 3.0 vCPU-hours."]}}